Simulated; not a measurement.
{"series": "β-Hydride elimination from OMe in M(OMe)4, in the gas", "what_changes": "the central atom, M", "about": "These values are gathered from the members' own records, and the series may have further members that aren't given here. A pair of members is compared in the methods that have both. The methods disagree on it if two put it in opposite orders, each by more than any stated margin, and it's otherwise too close to tell if one is within that margin. Signs are counted likewise. A percentage is null where the mean size is within the margin. Agreement between methods doesn't show that they're right.", "quantities": [{"quantity": "the reaction's enthalpy at 298 K, in kJ/mol", "methods_and_checks": ["Single points, in Gaussian bases, on PBE0-D3(BJ) structures, with shared vibrational and spin–orbit terms. CCSD(T) is in a triple-zeta basis, with MP2's correction to quadruple zeta. A member may never have been made. The check that follows covers only the members that are marked as within it. On 16 measured enthalpies of reductive elimination (of H2, CH4, SiH4 or a halogen, mostly from groups 13 and 14), ωB97M-V is off by a mean of 11 kJ/mol (3.7%), and passes the marks that were set beforehand."], "members": [{"member": "Ti(OMe)4", "ωB97M-V": 225.1, "PBE0-D3(BJ)": 241.2, "r²SCAN-D4": 247.1, "ωB97M(2)": 230.1, "CCSD(T)": 229.0}, {"member": "Zr(OMe)4", "ωB97M-V": 249.1, "PBE0-D3(BJ)": 259.3, "r²SCAN-D4": 259.0, "ωB97M(2)": 250.2, "CCSD(T)": 249.3}, {"member": "Hf(OMe)4", "ωB97M-V": 242.4, "PBE0-D3(BJ)": 252.3, "r²SCAN-D4": 253.3, "ωB97M(2)": 243.6, "CCSD(T)": 250.5}, {"member": "V(OMe)4", "ωB97M-V": 215.2, "PBE0-D3(BJ)": 231.1, "r²SCAN-D4": 240.0, "ωB97M(2)": 222.5, "CCSD(T)": 221.6}, {"member": "Mo(OMe)4", "note": "The methods disagree on the spin of Mo(OMe)4: the triplet is lower in PBE0-D3(BJ) and r²SCAN-D4. Every value is for the singlet.", "ωB97M-V": 139.5, "PBE0-D3(BJ)": 141.9, "r²SCAN-D4": 151.8, "ωB97M(2)": 156.8, "CCSD(T)": 140.2}, {"member": "Si(OMe)4", "ωB97M-V": 207.7, "PBE0-D3(BJ)": 211.4, "r²SCAN-D4": 212.8, "ωB97M(2)": 203.6, "CCSD(T)": 205.7}, {"member": "Ge(OMe)4", "ωB97M-V": 127.2, "PBE0-D3(BJ)": 133.5, "r²SCAN-D4": 134.3, "ωB97M(2)": 128.5, "CCSD(T)": 128.4}, {"member": "Sn(OMe)4", "ωB97M-V": 99.4, "PBE0-D3(BJ)": 107.4, "r²SCAN-D4": 110.1, "ωB97M(2)": 102.6, "CCSD(T)": 101.4}, {"member": "Pb(OMe)4", "ωB97M-V": 45.9, "PBE0-D3(BJ)": 60.3, "r²SCAN-D4": 68.3, "ωB97M(2)": 54.8, "CCSD(T)": 51.4}], "agreement": {"margin": 4.0, "all methods": {"on_each_member's_sign": {"agree": 9, "disagree": 0}, "on_each_pair's_order": {"agree": 35, "disagree": 0, "too_close_to_tell": 1}}, "PBE0-D3(BJ) against ωB97M-V": {"on_each_member's_sign": {"agree": 9, "disagree": 0}, "on_each_pair's_order": {"agree": 36, "disagree": 0}, "mean_difference": 9.66, "mean_absolute_difference_as_percent_of_the_mean_size": 5.6, "mean_absolute_difference_in_changes_between_members_as_percent_of_their_mean_size": 7.3}, "r²SCAN-D4 against ωB97M-V": {"on_each_member's_sign": {"agree": 9, "disagree": 0}, "on_each_pair's_order": {"agree": 36, "disagree": 0}, "mean_difference": 13.9, "mean_absolute_difference_as_percent_of_the_mean_size": 8.1, "mean_absolute_difference_in_changes_between_members_as_percent_of_their_mean_size": 9.9}, "ωB97M(2) against ωB97M-V": {"on_each_member's_sign": {"agree": 9, "disagree": 0}, "on_each_pair's_order": {"agree": 36, "disagree": 0}, "mean_difference": 4.58, "mean_absolute_difference_as_percent_of_the_mean_size": 3.2, "mean_absolute_difference_in_changes_between_members_as_percent_of_their_mean_size": 8.3}, "CCSD(T) against ωB97M-V": {"on_each_member's_sign": {"agree": 9, "disagree": 0}, "on_each_pair's_order": {"agree": 35, "disagree": 0, "too_close_to_tell": 1}, "mean_difference": 2.89, "mean_absolute_difference_as_percent_of_the_mean_size": 1.9, "mean_absolute_difference_in_changes_between_members_as_percent_of_their_mean_size": 4.7}}}, {"quantity": "the saddle point's enthalpy over the separate reactants at 298 K, in kJ/mol", "methods_and_checks": ["Single points, in Gaussian bases, on PBE0-D3(BJ) structures, with shared vibrational and spin–orbit terms. CCSD(T) is in a triple-zeta basis, with MP2's correction to quadruple zeta. A member may never have been made. The check that follows covers only the members that are marked as within it. A check on 9 measured activation energies (of β-hydride elimination from alkyls of B, Al and Ga, and of the decay of SiH4, Si2H6 and GeH4) missed its marks, as only 5 gave a saddle in PBE0. With ωB97M-V added for such saddles, 9 of the same cases give one, and ωB97M-V is off by a mean of 10 kJ/mol (6.3%), and most on Si2H6, whose saddle lies under its products. Its changes between like molecules are 83% off, and too few are clear for a verdict."], "members": [{"member": "Ti(OMe)4", "note": "In enthalpy the saddle lies below the separate products, so parting those takes more than this barrier.", "ωB97M-V": 223.0, "PBE0-D3(BJ)": 231.3, "r²SCAN-D4": 228.2, "ωB97M(2)": 226.2, "CCSD(T)": 225.6}, {"member": "Zr(OMe)4", "note": "In enthalpy the saddle lies below the separate products, so parting those takes more than this barrier.", "ωB97M-V": 228.1, "PBE0-D3(BJ)": 240.2, "r²SCAN-D4": 232.8, "ωB97M(2)": 230.6, "CCSD(T)": 229.9}, {"member": "Hf(OMe)4", "note": "In enthalpy the saddle lies below the separate products, so parting those takes more than this barrier.", "ωB97M-V": 225.1, "PBE0-D3(BJ)": 237.1, "r²SCAN-D4": 231.5, "ωB97M(2)": 227.1, "CCSD(T)": 234.9}, {"member": "V(OMe)4", "note": "In enthalpy the saddle lies below the separate products, so parting those takes more than this barrier.", "ωB97M-V": 214.5, "PBE0-D3(BJ)": 226.0, "r²SCAN-D4": 223.4, "ωB97M(2)": 217.8, "CCSD(T)": 217.7}, {"member": "Mo(OMe)4", "note": "The saddle is a singlet, and leads to products of that spin or to their complex. Reaching the triplet product needs a change of spin, and a saddle in that spin may lie lower. In enthalpy the saddle lies below the separate products, so parting those takes more than this barrier. The methods disagree on the spin of Mo(OMe)4: the triplet is lower in PBE0-D3(BJ) and r²SCAN-D4. Every value is for the singlet.", "ωB97M-V": 91.8, "PBE0-D3(BJ)": 80.2, "r²SCAN-D4": 65.6, "ωB97M(2)": 78.6, "CCSD(T)": 70.9}, {"member": "Si(OMe)4", "ωB97M-V": 320.6, "PBE0-D3(BJ)": 310.5, "r²SCAN-D4": 305.2, "ωB97M(2)": 323.9, "CCSD(T)": 327.9}, {"member": "Ge(OMe)4", "ωB97M-V": 271.1, "PBE0-D3(BJ)": 260.7, "r²SCAN-D4": 251.7, "ωB97M(2)": 275.4, "CCSD(T)": 278.4}, {"member": "Sn(OMe)4", "ωB97M-V": 206.7, "PBE0-D3(BJ)": 199.0, "r²SCAN-D4": 187.6, "ωB97M(2)": 210.7, "CCSD(T)": 211.6}, {"member": "Pb(OMe)4", "ωB97M-V": 189.0, "PBE0-D3(BJ)": 174.7, "r²SCAN-D4": 158.7, "ωB97M(2)": 191.6, "CCSD(T)": 190.2}], "agreement": {"margin": 4.0, "all methods": {"on_each_member's_sign": {"agree": 9, "disagree": 0}, "on_each_pair's_order": {"agree": 34, "disagree": 0, "too_close_to_tell": 2}}, "PBE0-D3(BJ) against ωB97M-V": {"on_each_member's_sign": {"agree": 9, "disagree": 0}, "on_each_pair's_order": {"agree": 34, "disagree": 0, "too_close_to_tell": 2}, "mean_difference": -1.13, "mean_absolute_difference_as_percent_of_the_mean_size": 5.0, "mean_absolute_difference_in_changes_between_members_as_percent_of_their_mean_size": 19.6}, "r²SCAN-D4 against ωB97M-V": {"on_each_member's_sign": {"agree": 9, "disagree": 0}, "on_each_pair's_order": {"agree": 34, "disagree": 0, "too_close_to_tell": 2}, "mean_difference": -9.47, "mean_absolute_difference_as_percent_of_the_mean_size": 6.9, "mean_absolute_difference_in_changes_between_members_as_percent_of_their_mean_size": 27.0}, "ωB97M(2) against ωB97M-V": {"on_each_member's_sign": {"agree": 9, "disagree": 0}, "on_each_pair's_order": {"agree": 34, "disagree": 0, "too_close_to_tell": 2}, "mean_difference": 1.33, "mean_absolute_difference_as_percent_of_the_mean_size": 1.9, "mean_absolute_difference_in_changes_between_members_as_percent_of_their_mean_size": 6.4}, "CCSD(T) against ωB97M-V": {"on_each_member's_sign": {"agree": 9, "disagree": 0}, "on_each_pair's_order": {"agree": 34, "disagree": 0, "too_close_to_tell": 2}, "mean_difference": 1.91, "mean_absolute_difference_as_percent_of_the_mean_size": 3.0, "mean_absolute_difference_in_changes_between_members_as_percent_of_their_mean_size": 12.7}}}]}